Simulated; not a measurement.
{"what": "the O 1s XPS line, atom by atom", "series": ["the O 1s line in this stack, by the atom's bonds and depth, with typical atoms of the commonest and the most unlike bondings", "the core lines of monoclinic HfO₂(001) on amorphous SiO₂ and of stacks of the same bonding, by the share of Zr among Hf and Zr", "the O 1s line of a film, from that of the monoclinic HfO₂ beside it, by the film", "the O 1s line of O in each bonding at an interface, from that of the monoclinic HfO₂ there, by the stack"], "stack": "monoclinic HfO₂(001) on amorphous SiO₂", "model": "The clean cell has 267 atoms and is 11.5 × 11.6 Å in the plane. It repeats 13 Å of monoclinic HfO₂ and 14 Å of amorphous SiO₂, with no vacuum. The periodic stack has 13 Å of monoclinic HfO₂(001), at its own lattice, and 14 Å of amorphous SiO₂, with two abrupt interfaces and no hydrogen. The glass was melted and quenched between the crystal's faces, with springs to keep the crystal whole, on the learned potential NEP89, and then annealed on the learned potential PET-MAD, while a restraint kept the layers from polarising along the normal. This one was chosen from 8 that r²SCAN relaxed, by their energies, gaps, built-in fields and odd coordinations. r²SCAN aged it by keeping whichever of 377 local disturbances lowered it, and relaxed its atoms and its period. It is one model of many possible local structures.", "method": "XPS binding energies by ΔSCF in VASP 6.6.1, with plane waves to 420 eV and PAW potentials, in the screened hybrid HSE06, the meta-GGA r²SCAN and the GGA PBEsol, each self-consistent. A binding energy is the total energy with one core electron taken from one atom, less the ground state's, with the atoms held. The valence electrons relax about the hole. The hole is spherical and has no spin, and the other core electrons are frozen, so there are no multiplets, spin–orbit splittings, satellites or widths. The structures were relaxed beforehand in our DFT code's HSE06. The runs have the one k-point (¼, ¼, ¼). The electron leaves the cell, and the hole's periodic images are removed by this study's own solution of Komsa and Pasquarello's model, with the layers' calculated optical permittivities. That leaves a lone hole at its nearest interface, with the thick layer on each side going on for ever, and with any layer of under 8.5 Å between them as it is. No layer has free carriers. The PAW files are Hf_sv_GW, O and Si_GW. VASP's warning from BRMIX comes once, as a charged cell's run starts from neutral atoms' densities, and is harmless there. Where mixing didn't settle, a run went on by direct minimisation, and any error from FEXCP is that first try's.", "known_errors": "Against measurements, this study's HSE06 values (r²SCAN's at metals) were off on average by 0.32 eV (28.4%) in 55 shifts of atoms at interfaces or defects (with the right sign in 50 of the 51 of 0.3 eV or more), 0.33 eV (12.1%) in 16 shifts between layers (with the right sign in 16 of the 16 of 0.3 eV or more) and 0.42 eV (42% of a typical shift of 1 eV) in 38 lines counted from another element's or from a metal's Fermi level. Our marks are 25% with nine right signs in ten for each of the first two groups, and 0.5 eV for the third. By those, the first misses. Without GeO₂'s values, whose miss led us to change Ge's PAW file, the first group was 0.29 eV (26.6%) off, and the first misses. 49 more measured values have no calculated one. A measured peak's assignment to a bonding is itself often inferred, and some were measured on another shell, as Ga's and Ge's 3d. Of the shifts in the first two groups, O's 12 were 0.50 eV (32.1%) off. As a test of the frozen core, HSE06's shifts between gas molecules were set against all-electron ΔSCF in PySCF: O 1s was, on average over 15 shifts, 0.02 eV (1%) off. In r²SCAN, a cell of twice the area moved six shifts in three clean stacks by up to 0.04 eV (4% of a shift of 1 eV), and a 4 × 4 mesh of k-points by up to 0.01. A shift between two layers includes this model's interface dipole. Its error can only be judged from the band offsets, which have the functional's own error too. In our DFT code's HSE06 its barrier for holes from monoclinic HfO₂ into amorphous SiO₂, as a mean over its interfaces, is 0.44 eV (43%) under the median of 2 laboratories' measurements.", "conventions": "A shift is positive where the binding energy is higher, and counts from a layer's mean line in the clean stack: O 1s from that of the monoclinic HfO₂. A mean line is that of the layer's regular inner atoms, with their mean initial state and the mean screening of up to three of them. A shift's initial-state part is that of the core's Kohn–Sham level in the ground state, and its final-state part is the rest, which comes from how the hole is screened. Each binding energy is calculated as a difference from the same line in a gas, and put on an absolute scale by the measured O 1s at 539.9 eV in H₂O (as given in Huang, J. Chem. Theory Comput., 20, 7990, 2024). A shift uses no measured value. The valence edge of monoclinic HfO₂ is its bulk's, at the layer's middle in the clean stack, in each functional's own bands, and a crystal's includes spin–orbit coupling. Its distance from this cell's last filled level is our DFT code's, with r²SCAN's for PBEsol. A measurement from the Fermi level is higher by that level's height over the edge. An IAO charge is an atom's charge in our DFT code's intrinsic atomic orbitals, in HSE06, without the hole. Atoms keep their numbers in the clean stack. A depth counts from the plane that divides two layers, which an interface's own atoms can lie on either side of. Interface 1 is monoclinic HfO₂(001) under amorphous SiO₂. Interface 2 is monoclinic HfO₂(001) over amorphous SiO₂.", "mean_lines": [{"line": "O 1s", "layer": "monoclinic HfO₂", "inner_atoms": 50, "of_which_a_hole_counts_in_the_mean": 3, "shift_eV": "the zero", "O 1s binding energy from the valence edge of monoclinic HfO₂, eV": {"HSE06": 527.41, "r²SCAN": 528.12, "PBEsol": 528.53}, "standard_deviation_of_their_initial_state_shifts_in_PBEsol_eV": 0.21, "slope_of_the_layer's_initial_state_shifts_along_z_in_PBEsol_eV_per_nm": 0.04, "part of the line that is screening by the other layers, in the continuum model, eV": 0.05}, {"line": "O 1s", "layer": "amorphous SiO₂", "inner_atoms": 38, "of_which_a_hole_counts_in_the_mean": 3, "shift_eV": {"HSE06": 1.82, "r²SCAN": 1.88, "PBEsol": 1.8}, "O 1s binding energy from the valence edge of monoclinic HfO₂, eV": {"HSE06": 529.23, "r²SCAN": 530.0, "PBEsol": 530.33}, "standard_deviation_of_their_initial_state_shifts_in_PBEsol_eV": 0.17, "slope_of_the_layer's_initial_state_shifts_along_z_in_PBEsol_eV_per_nm": 0.07, "part of the line that is screening by the other layers, in the continuum model, eV": -0.1}], "atoms_with_a_hole": [{"atom": "O56", "place": "6.0 Å into the monoclinic HfO₂ from interface 1", "bonds_angstrom": {"Hf25": 2.042, "Hf29": 2.057, "Hf35": 2.138}, "bond_angles_degrees": [103, 111, 146], "iao_charge": -0.76, "O 1s shift, eV": {"HSE06": -0.22, "r²SCAN": -0.2, "PBEsol": -0.2}, "parts_of_PBEsol's_shift_eV": {"initial_state": -0.2, "final_state": 0.0}}, {"atom": "O58", "place": "5.9 Å into the monoclinic HfO₂ from interface 1", "bonds_angstrom": {"Hf22": 2.042, "Hf26": 2.085, "Hf32": 2.094}, "bond_angles_degrees": [104, 111, 144], "iao_charge": -0.75, "O 1s shift, eV": {"HSE06": -0.09, "r²SCAN": -0.08, "PBEsol": -0.08}, "parts_of_PBEsol's_shift_eV": {"initial_state": -0.1, "final_state": 0.02}}, {"atom": "O241", "place": "0.6 Å into the monoclinic HfO₂ from interface 1", "bonds_angstrom": {"Hf42": 1.923, "Hf47": 1.942}, "bond_angles_degrees": [154], "iao_charge": -0.69, "O 1s shift, eV": {"HSE06": -0.71, "r²SCAN": -0.64, "PBEsol": -0.62}, "parts_of_PBEsol's_shift_eV": {"initial_state": -0.71, "final_state": 0.09}}, {"atom": "O141", "place": "at interface 1", "bonds_angstrom": {"Si157": 1.641, "Hf49": 2.081, "Hf43": 2.355}, "bond_angles_degrees": [94, 111, 124], "iao_charge": -0.86, "O 1s shift, eV": {"HSE06": 1.19, "r²SCAN": 1.19, "PBEsol": 1.1}, "parts_of_PBEsol's_shift_eV": {"initial_state": 0.48, "final_state": 0.62}}, {"atom": "O145", "place": "at interface 1", "bonds_angstrom": {"Si152": 1.622, "Hf48": 2.124, "Hf41": 2.234}, "bond_angles_degrees": [98, 100, 103], "iao_charge": -0.86, "O 1s shift, eV": {"HSE06": 0.64, "r²SCAN": 0.62, "PBEsol": 0.58}, "parts_of_PBEsol's_shift_eV": {"initial_state": -0.11, "final_state": 0.69}}, {"atom": "O248", "place": "0.6 Å into the amorphous SiO₂ from interface 1", "bonds_angstrom": {"Si189": 1.691, "Si171": 1.699, "Hf48": 2.331}, "bond_angles_degrees": [91, 116, 153], "iao_charge": -0.88, "O 1s shift, eV": {"HSE06": 2.11, "r²SCAN": 2.14, "PBEsol": 2.0}, "parts_of_PBEsol's_shift_eV": {"initial_state": 1.03, "final_state": 0.97}}, {"atom": "O146", "place": "1.2 Å into the amorphous SiO₂ from interface 1", "bonds_angstrom": {"Si184": 1.63, "Si161": 1.665}, "bond_angles_degrees": [117], "iao_charge": -0.93, "O 1s shift, eV": {"HSE06": 1.3, "r²SCAN": 1.35, "PBEsol": 1.23}, "parts_of_PBEsol's_shift_eV": {"initial_state": 0.02, "final_state": 1.21}}, {"atom": "O245", "place": "1.3 Å into the amorphous SiO₂ from interface 1", "bonds_angstrom": {"Si155": 1.594, "Hf47": 2.01}, "bond_angles_degrees": [146], "iao_charge": -0.86, "O 1s shift, eV": {"HSE06": -0.07, "r²SCAN": -0.02, "PBEsol": -0.01}, "parts_of_PBEsol's_shift_eV": {"initial_state": -0.83, "final_state": 0.82}}, {"atom": "O225", "place": "6.7 Å into the amorphous SiO₂ from interface 1", "bonds_angstrom": {"Si179": 1.599, "Si183": 1.607}, "bond_angles_degrees": [142], "iao_charge": -0.93, "O 1s shift, eV": {"HSE06": 1.77, "r²SCAN": 1.82, "PBEsol": 1.74}, "parts_of_PBEsol's_shift_eV": {"initial_state": 0.0, "final_state": 1.74}}, {"atom": "O250", "place": "6.7 Å into the amorphous SiO₂ from interface 1", "bonds_angstrom": {"Si175": 1.615, "Si185": 1.62}, "bond_angles_degrees": [130], "iao_charge": -0.93, "O 1s shift, eV": {"HSE06": 1.74, "r²SCAN": 1.8, "PBEsol": 1.73}, "parts_of_PBEsol's_shift_eV": {"initial_state": -0.03, "final_state": 1.76}}, {"atom": "O263", "place": "5.1 Å into the amorphous SiO₂ from interface 2", "bonds_angstrom": {"Si174": 1.634, "Si183": 1.64}, "bond_angles_degrees": [142], "iao_charge": -0.91, "O 1s shift, eV": {"HSE06": 2.0, "r²SCAN": 2.05, "PBEsol": 1.98}, "parts_of_PBEsol's_shift_eV": {"initial_state": 0.35, "final_state": 1.63}}, {"atom": "O128", "place": "1.8 Å into the monoclinic HfO₂ from interface 2", "bonds_angstrom": {"Hf5": 2.038, "Hf9": 2.092, "Hf15": 2.138}, "bond_angles_degrees": [102, 107, 151], "iao_charge": -0.76, "O 1s shift, eV": {"HSE06": -0.09, "r²SCAN": -0.09, "PBEsol": -0.09}, "parts_of_PBEsol's_shift_eV": {"initial_state": -0.18, "final_state": 0.09}}, {"atom": "O64", "place": "5.4 Å into the monoclinic HfO₂ from interface 2", "bonds_angstrom": {"Hf21": 2.146, "Hf27": 2.159, "Hf11": 2.249, "Hf17": 2.318}, "iao_charge": -0.81, "O 1s shift, eV": {"HSE06": 0.29, "r²SCAN": 0.28, "PBEsol": 0.27}, "parts_of_PBEsol's_shift_eV": {"initial_state": 0.3, "final_state": -0.03}}], "agreement_of_the_functionals_on_those_shifts": {"margin": 0.1, "all methods": {"on_each_atom's_sign": {"agree": 10, "disagree": 0, "too_close_to_tell": 3}, "on_each_pair's_order": {"agree": 73, "disagree": 0, "too_close_to_tell": 5}}, "r²SCAN against HSE06": {"on_each_atom's_sign": {"agree": 10, "disagree": 0, "too_close_to_tell": 3}, "on_each_pair's_order": {"agree": 73, "disagree": 0, "too_close_to_tell": 5}, "mean_difference": 0.0277, "mean_absolute_difference_as_percent_of_the_mean_size": 3.4, "mean_absolute_difference_in_changes_between_atoms_as_percent_of_their_mean_size": 3.0}, "PBEsol against HSE06": {"on_each_atom's_sign": {"agree": 10, "disagree": 0, "too_close_to_tell": 3}, "on_each_pair's_order": {"agree": 73, "disagree": 0, "too_close_to_tell": 5}, "mean_difference": -0.0177, "mean_absolute_difference_as_percent_of_the_mean_size": 4.8, "mean_absolute_difference_in_changes_between_atoms_as_percent_of_their_mean_size": 5.8}}, "PBEsol's initial-state shifts of all the O atoms, with no hole": [{"layer": "monoclinic HfO₂", "bonded_to": "two Hf", "atoms": 6, "mean_eV": -0.72, "range_eV": [-0.88, -0.54]}, {"layer": "monoclinic HfO₂", "bonded_to": "three Hf", "atoms": 40, "mean_eV": -0.18, "range_eV": [-0.37, 0.07]}, {"layer": "monoclinic HfO₂", "bonded_to": "four Hf", "atoms": 40, "mean_eV": 0.24, "range_eV": [-0.07, 0.47]}, {"layer": "amorphous SiO₂", "bonded_to": "two Hf and one Si", "atoms": 23, "mean_eV": 0.16, "range_eV": [-0.34, 0.72]}, {"layer": "amorphous SiO₂", "bonded_to": "one Hf and one Si", "atoms": 5, "mean_eV": -0.75, "range_eV": [-0.95, -0.51]}, {"layer": "amorphous SiO₂", "bonded_to": "two Si and one Hf", "atoms": 2, "mean_eV": 1.11, "range_eV": [1.03, 1.18]}, {"layer": "amorphous SiO₂", "bonded_to": "two Si", "atoms": 62, "mean_eV": 0.11, "range_eV": [-0.33, 0.75]}], "median minutes for one hole on 32 CPUs, with each functional starting from the last one's orbitals": {"PBEsol": 9.4, "r²SCAN": 8.9, "HSE06": 43.6}, "run_times": ["single points of the ground state in VASP, in PBEsol, then r²SCAN, then HSE06 (267 atoms): 5,537 s on 32 vCPUs (AMD EPYC).", "single points with a core hole in VASP, in PBEsol, then r²SCAN, then HSE06, 13 runs (267 atoms): 3,029 to 5,226 s each on 32 vCPUs (AMD EPYC)."]}